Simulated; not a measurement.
{"material": "P2₁3 RhSi(111) on P6₃/mmc C(0001)", "family": "joints between two conductors", "design": {"substrate": "C P6_3/mmc", "film": "RhSi", "fit": 1}, "method": "One abrupt interface between two stoichiometric slabs in vacuum, at 0 K, with the film strained to the substrate. Indices are on the axes of each space group's standard setting. Each crystal was relaxed beforehand in r²SCAN+rVV10 in VASP. The learned potential PET-MAD ranked its faces and endings, and with D3 chose the arrangement, and but for magnetic metals and some other magnets set the film's thinning and inner displacements and each slab's far face, which DFT holds as they are. r²SCAN+rVV10 in our DFT code (PAW, 480 eV, dipole correction) relaxed up to 6 Å on each side of the interface, and the same atoms of each slab alone, for up to three pairs of endings. The values are those of the pair with the highest work of separation less the cost of its two cuts, which is the potential's less what the bare slabs gain in DFT.", "check_against_measurements": {"summary": "The works were compared with published values for 30 pairs. The 6 pairs of solid elements, whose values rest on estimated surface energies, were 0.27 J/m² off (root mean square), but the 24 of a metal on a carbide, nitride or boride, mostly measured as liquid drops and then raised by 28% (the median by which the solid metals' calculated surface energies exceed their liquids' measured surface tensions), were 1.3 J/m² too high on average, and their differences hardly beat predicting none (1.15 against 1.26 J/m²). The work functions of 41 faces, nearly all of elements, were 0.31 eV off, and 0.11 eV too low on average. Works between other compounds, and the distance, are unchecked. About a fifth of the library was added after this comparison: most of its magnets, ordered alloys and semimetals, every crystal of over 24 atoms, and those with Pr, Nd or a noble gas.", "properties": {"work of separation": {"bar": "missed, with an error in a change of 1.18 J/m², against a bar of 0.45 and 1.44 for predicting no change", "least_change_taken_as_resolved": "1.45 J/m²"}, "contact potential": {"bar": "missed, with an error in a change of 0.41 eV, against a bar of 0.30 and 0.82 for predicting no change", "least_change_taken_as_resolved": "0.45 eV"}}}, "warnings": ["Nothing tests how far the two crystals would react in time, or whether this interface could be grown. Other faces, endings or oxygen contents can give very different values."], "caution": "Some of these results are doubtful; see the notes after them.", "substrate": {"formula": "C", "space_group": "P6_3/mmc", "lattice_lengths_A": [2.456, 2.456, 6.64], "face": "(0001)", "cells_in_the_ending": 1, "outer_planes_before_relaxing": "C₂, C₂ at 3.3 Å", "bare_work_function_eV": 4.3}, "film": {"formula": "RhSi", "space_group": "P2_13", "lattice_lengths_A": [4.678, 4.678, 4.678], "face": "(111)", "cells_in_the_ending": 1, "outer_planes_before_relaxing": "Rh₃, Si₃ at 0.8 Å, RhSi at 1.7 Å, Rh₃ at 2.7 Å", "on_the_relaxed_bare_face": "each element's outermost atom lies at a depth of 0.0 Å for Rh and 0.6 Å for Si", "note": "The lattice lengths are the unstrained crystal's, and the bare levels the strained film's.", "bare_work_function_eV": 5.0}, "fit": "1 cell of RhSi(111) on 7 of C(0001), with [10-1] along [5-4-10], in 36.6 Å² and 96 atoms; the film is strained by −1.8% and −1.8% in the plane and +1.8% along its normal", "values": {"work_of_separation_J_per_m2": 0.78, "shortest_distance_across_A": 2.37, "contact_potential_eV": 0.7}, "standard_errors": {"contact_potential_eV": 0.09}, "definitions": {"work_of_separation_J_per_m2": "The energy to part the interface into two relaxed slabs, with the film still strained.", "shortest_distance_across_A": "The shortest distance between an atom of the substrate and one of the film.", "contact_potential_eV": "The film's work function less the substrate's, on the bare faces that join.", "standard_errors": "Rough allowances for tied endings, a field in a slab, charge in r²SCAN's bands or a semimetal's gap on the k-mesh. They aren't statistical, and leave out the method's own error."}, "search": ["the learned potential PET-MAD, with D3's dispersion, relaxed 96 placings of 3 pairs of endings, and has a work of separation of 0.56 J/m² for this one", "C ends, before relaxing and in one cell of its face, in C₂, C₂ at 3.3 Å", "RhSi ends, before relaxing and in one cell of its face, in Rh₃, Si₃ at 0.8 Å, RhSi at 1.7 Å, Rh₃ at 2.7 Å", "RhSi is chiral, and the search may have laid it in either hand"], "other_endings": ["in the same DFT with RhSi ending in RhSi, Rh₃ at 1.0 Å, Si₃ at 1.9 Å, RhSi at 2.8 Å, which ranks 0.28 J/m² behind: contact potential +0.25 eV and work of separation 0.53 J/m², with a bare work function of 4.55 eV for RhSi and Rh–C nearest across (its joined cell's furthest atom, of Si, moved 0.25 Å)", "in the same DFT with RhSi ending in Si, Rh₃ at 0.9 Å, Si₃ at 1.7 Å, RhSi at 2.6 Å, which ranks 0.29 J/m² behind: contact potential +0.73 eV and work of separation 0.41 J/m², with a bare work function of 5.03 eV for RhSi and Si–C nearest across (its joined cell's furthest atom, of Si, moved 0.25 Å)"], "bonding": "shortest distance across 2.37 Å (Rh–C, the film's atom first); contacts within 1.17 times their covalent radii and 0.7 Å of both atoms' shortest: Rh–C 8.2 per nm² at 2.37 Å", "structure": {"cell_A": [[-1.228, 6.381, 0.0], [-4.912, -4.254, 0.0], [0.0, 0.0, 40.32]], "symbols": "C C C C C C C C C C C C C C C C C C C C C C C C C C C C C C C C C C C C C C C C C C C C C C C C C C C C C C C C Si Rh Si Si Si Rh Rh Rh Si Rh Si Si Si Rh Rh Rh Si Rh Si Si Si Rh Rh Rh Si Rh Si Si Si Rh Rh Rh Si Rh Si Si Si Rh Rh Rh", "substrate_atoms": 56, "positions_from_the_learned_potential_A": [[-3.7, -2.13, 7.36], [-3.7, -0.71, 7.36], [-3.69, -2.13, 10.86], [-2.46, -1.42, 10.86], [-3.68, -2.07, 14.35], [-3.68, -0.65, 14.35], [-3.68, -2.03, 17.85], [-2.45, -1.32, 17.85], [-4.93, -0.0, 7.36], [-4.93, 1.41, 7.36], [-4.92, -0.0, 10.86], [-3.69, 0.71, 10.86], [-4.9, 0.06, 14.35], [-4.9, 1.48, 14.35], [-4.91, 0.09, 17.77], [-3.68, 0.8, 17.82], [-2.48, -0.0, 7.36], [-2.48, 1.41, 7.36], [-2.46, -0.0, 10.86], [-1.23, 0.71, 10.86], [-2.45, 0.06, 14.35], [-2.45, 1.48, 14.35], [-2.44, 0.1, 17.85], [-1.21, 0.81, 17.75], [-3.7, 2.12, 7.36], [-3.7, 3.54, 7.36], [-3.69, 2.12, 10.86], [-2.46, 2.83, 10.86], [-3.68, 2.19, 14.35], [-3.68, 3.6, 14.35], [-3.67, 2.22, 17.77], [-2.45, 2.92, 17.75], [-0.02, -0.0, 7.36], [-4.93, -2.84, 7.36], [-0.01, -0.0, 10.86], [-4.92, 2.83, 10.86], [-4.9, -4.2, 14.35], [-4.9, -2.78, 14.35], [-4.9, -4.15, 17.77], [-4.9, 2.93, 17.81], [-1.25, 2.12, 7.36], [-1.25, 3.54, 7.36], [-1.23, 2.12, 10.86], [-4.92, -1.42, 10.86], [-1.22, 2.19, 14.35], [-1.22, 3.6, 14.35], [-1.22, 2.22, 17.71], [-4.92, -1.31, 17.74], [-2.48, 4.25, 7.36], [-1.25, -0.71, 7.36], [-2.46, 4.25, 10.86], [-1.23, 4.96, 10.86], [-2.45, 4.31, 14.35], [-1.22, -0.65, 14.35], [-2.45, 4.34, 17.84], [-1.22, 5.06, 17.81], [-1.24, 2.24, 32.96], [-2.45, -1.31, 32.41], [-1.57, 6.02, 32.02], [-3.92, 2.76, 32.02], [-4.33, 0.05, 32.01], [-4.62, -2.5, 31.12], [-2.4, 1.16, 31.12], [-1.57, 3.8, 31.12], [-2.45, -1.31, 30.15], [-4.91, 1.53, 29.88], [-2.83, 2.54, 29.2], [-5.07, -0.78, 29.2], [-0.69, 0.7, 29.2], [-2.1, 4.71, 28.33], [-3.56, -2.49, 28.33], [-2.92, 0.25, 28.33], [-4.91, 1.53, 27.46], [-1.22, 2.24, 27.28], [-4.06, -1.01, 26.45], [-1.39, -0.07, 26.45], [-3.14, 3.53, 26.45], [-3.3, 1.2, 25.59], [-1.08, 4.56, 25.59], [-4.2, -3.3, 25.59], [-1.22, 2.24, 24.73], [-2.45, -1.31, 24.56], [-0.38, -0.3, 23.71], [-3.84, 2.78, 23.7], [-4.36, -0.01, 23.7], [-4.53, -2.35, 22.9], [-2.32, 1.01, 22.9], [-1.74, 3.8, 22.9], [-2.45, -1.3, 21.98], [-4.91, 1.53, 21.82], [-2.9, 2.52, 20.99], [-5.06, -0.7, 20.98], [-0.63, 0.64, 20.98], [-2.11, 4.6, 20.22], [-3.66, -2.42, 20.22], [-2.82, 0.3, 20.22]], "relaxed_positions_A": [[-3.7, -2.13, 7.36], [-3.7, -0.71, 7.36], [-3.69, -2.13, 10.86], [-2.46, -1.42, 10.86], [-3.67, -2.09, 14.29], [-3.67, -0.67, 14.29], [-3.69, -2.03, 17.8], [-2.45, -1.32, 17.89], [-4.93, -0.0, 7.36], [-4.93, 1.41, 7.36], [-4.92, -0.0, 10.86], [-3.69, 0.71, 10.86], [-4.9, 0.03, 14.29], [-4.9, 1.45, 14.29], [-4.91, 0.09, 17.64], [-3.68, 0.81, 17.71], [-2.48, -0.0, 7.36], [-2.48, 1.41, 7.36], [-2.46, -0.0, 10.86], [-1.23, 0.71, 10.86], [-2.45, 0.03, 14.29], [-2.45, 1.45, 14.29], [-2.45, 0.11, 17.81], [-1.22, 0.81, 17.63], [-3.7, 2.12, 7.36], [-3.7, 3.54, 7.36], [-3.69, 2.12, 10.86], [-2.46, 2.83, 10.86], [-3.67, 2.16, 14.29], [-3.67, 3.58, 14.29], [-3.68, 2.22, 17.64], [-2.45, 2.92, 17.63], [-0.02, -0.0, 7.36], [-4.93, -2.84, 7.36], [-0.01, -0.0, 10.86], [-4.92, 2.83, 10.86], [-4.9, -4.22, 14.29], [-4.9, -2.8, 14.29], [-4.91, -4.16, 17.64], [-4.91, 2.92, 17.7], [-1.25, 2.12, 7.36], [-1.25, 3.54, 7.36], [-1.23, 2.12, 10.86], [-4.92, -1.42, 10.86], [-1.22, 2.16, 14.28], [-1.22, 3.58, 14.29], [-1.22, 2.22, 17.57], [-4.92, -1.32, 17.63], [-2.48, 4.25, 7.36], [-1.25, -0.71, 7.36], [-2.46, 4.25, 10.86], [-1.23, 4.96, 10.86], [-2.44, 4.29, 14.29], [-1.22, -0.67, 14.29], [-2.45, 4.34, 17.8], [-1.22, 5.06, 17.71], [-1.23, 2.24, 32.92], [-2.45, -1.31, 32.37], [-1.57, 6.02, 31.98], [-3.92, 2.76, 31.98], [-4.33, 0.05, 31.98], [-4.62, -2.5, 31.09], [-2.39, 1.16, 31.08], [-1.57, 3.79, 31.08], [-2.45, -1.31, 30.11], [-4.9, 1.53, 29.84], [-2.82, 2.54, 29.16], [-5.06, -0.78, 29.16], [-0.68, 0.69, 29.16], [-2.1, 4.7, 28.29], [-3.56, -2.49, 28.29], [-2.92, 0.25, 28.29], [-4.9, 1.53, 27.42], [-1.22, 2.24, 27.24], [-4.05, -1.01, 26.41], [-1.38, -0.07, 26.41], [-3.13, 3.53, 26.41], [-3.3, 1.2, 25.55], [-1.08, 4.56, 25.55], [-4.19, -3.3, 25.55], [-1.22, 2.24, 24.68], [-2.45, -1.31, 24.5], [-0.37, -0.31, 23.67], [-3.84, 2.78, 23.67], [-4.35, -0.02, 23.67], [-4.53, -2.37, 22.83], [-2.32, 1.03, 22.82], [-1.71, 3.8, 22.82], [-2.44, -1.31, 21.94], [-4.9, 1.53, 21.74], [-2.88, 2.5, 20.9], [-5.06, -0.71, 20.9], [-0.62, 0.66, 20.9], [-2.11, 4.57, 20.14], [-3.65, -2.41, 20.15], [-2.8, 0.29, 20.15]], "largest_force_eV_per_A": 0.016}, "notes_on_the_results": {"warnings": ["C has few states at its Fermi level, which its faces, strain or doping can therefore move, and it's calculated without spin–orbit coupling. On this k-mesh its slab shows a gap of 0.17 eV, within which that level is unsure, and the standard errors allow half of it."]}, "run_times": ["structure search with the learned potential PET-MAD and D3 (96 atoms): 529 s on 16 vCPUs (AMD EPYC).", "r²SCAN+rVV10 relaxation of a slab in our DFT code, 7 runs (40 to 96 atoms): 43 to 318 s each on 16 vCPUs (AMD EPYC).", "r²SCAN+rVV10 single point of a slab in our DFT code, 3 runs (96 atoms): 148 to 191 s each on 60 vCPUs (AMD EPYC).", "r²SCAN+rVV10 single point of a slab in our DFT code, 4 runs (40 to 56 atoms): 94 to 160 s each on 16 vCPUs (AMD EPYC)."]}